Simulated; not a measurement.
{"formula": "NaFeV2O7", "space_group": "C2", "property": "electric field gradients and quadrupole couplings", "method": {"name": "r²SCAN+U (U = 2.5 eV on Fe and 1 eV on V)", "program": "dft", "known_error": "In our tests on 74 crystals, none a known magnet or with a U, 83 quadrupole couplings lay typically 10% from the measured ones, but small ones can be far off, and in four salts with nearly degenerate d orbitals Fe's Mössbauer splittings were mostly 1.6 to 3 times too large."}, "notes": ["The gradients are for atoms at rest. Vzz is the tensor's principal value of largest size. A coupling is the size of eQVzz/h, for the isotope's tabulated quadrupole moment Q (Stone, IAEA, INDC(NDS)-0833, 2021). A site's number counts its element's sites in the structure's order.", "The gradients are those of the magnetic state, whose order, uneven filling of the orbitals or slight distortion can give a site a gradient or an asymmetry that the structure's symmetry forbids. Where it makes a site's atoms differ, the largest is given. An NQR line leaves out the hyperfine field of that order, which would split it.", "The remaining notes are on the crystal's structure and ground state.", "In our tests on oxides, the gap in r²SCAN with a U missed measured ones by 0.5 eV on average, and was about as often too wide as too narrow.", "r²SCAN+U can choose the wrong magnetic order, or give one to a crystal that really has none."], "caution": "Some of these results are doubtful; see the notes after them.", "values": {"sites": {"Na": {"Vzz_1e21_V_per_m2": 1.59, "asymmetry": 0.5, "Vzz_axis": "at 73° to its shortest bond (to O)", "isotope": "23Na", "quadrupole_coupling_size_MHz": 3.99, "highest_NQR_line_MHz": 2.08}, "Fe": {"Vzz_1e21_V_per_m2": -1.56, "asymmetry": 0.2}, "V": {"Vzz_1e21_V_per_m2": 4.09, "asymmetry": 0.67, "isotope": "51V", "quadrupole_coupling_size_MHz": 5.14, "highest_NQR_line_MHz": 1.05}, "O1": {"Vzz_1e21_V_per_m2": 3.73, "asymmetry": 0.41, "isotope": "17O", "quadrupole_coupling_size_MHz": 2.31, "highest_NQR_line_MHz": 0.672}, "O2": {"Vzz_1e21_V_per_m2": 3.59, "asymmetry": 0.18, "isotope": "17O", "quadrupole_coupling_size_MHz": 2.22, "highest_NQR_line_MHz": 0.662}, "O3": {"Vzz_1e21_V_per_m2": 4.0, "asymmetry": 0.73, "isotope": "17O", "quadrupole_coupling_size_MHz": 2.48, "highest_NQR_line_MHz": 0.686}, "O4": {"Vzz_1e21_V_per_m2": 3.56, "asymmetry": 0.98, "isotope": "17O", "quadrupole_coupling_size_MHz": 2.2, "highest_NQR_line_MHz": 0.584}}}, "structure": {"cell": {"a": 7.147, "b": 8.405, "c": 4.789, "beta": 102.88}, "sites": [["Na", "2a", 0, 0, 0], ["Fe", "2a", 0, 0.3876, 0], ["V", "4c", 0.2102, 0.7293, 0.4153], ["O", "2b", 0, 0.8137, 0.5], ["O", "4c", 0.121, 0.212, 0.2771], ["O", "4c", 0.1547, 0.5524, 0.2515], ["O", "4c", 0.2214, 0.3603, 0.8119]], "relaxed_in": "r²SCAN+U (U = 2.5 eV on Fe and 1 eV on V)", "starting_structure": "a calculated one from the Open Quantum Materials Database"}, "ground_state": {"method": "r²SCAN+U", "program": "dft", "energy_above_hull_meV_per_atom": 1, "magnetic_order": "antiferromagnetic"}, "notes_on_the_results": {"notes": ["Where the asymmetry is near 1, Vzz's sign and axis say little."]}, "run_times": {"this_property": ["r²SCAN+U single point with electric field gradients (22 atoms, 144 k-points, spin-polarised): 32 s on 16 vCPUs (Intel Xeon)."]}}